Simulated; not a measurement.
{"formula": "CuZn2AlS4", "space_group": "I-42m", "property": "point defect", "of": {"defect": "Zn on Al's site"}, "method": {"name": "HSE06 supercell at one k-point, with the atoms held where r²SCAN left them after a search in PBEsol, and corrected for its size", "program": "VASP 6.6.1, with our DFT code for the band gap and the permittivities, and pydefect 0.10.1 for the correction", "known_error": "This sort of defect wasn't checked systematically, but donors' levels deeper than 0.1 eV were 0.3 eV from measured ones on average, and anion vacancies' 0.5 eV; it binds localised holes less deeply than our study in r²SCAN, by up to 2 eV in the widest gaps."}, "notes": ["Charges from +1 to −1 were calculated, in a supercell of 48 atoms whose images lie 10.0 Å apart. There, at one mean-value k-point, away from Γ, VASP relaxed six defect structures with PBEsol, and then, with r²SCAN, the best at each charge that the defect held. A relaxation stops, often at its first step in the second functional, once it is predicted to gain under 4 meV more in the first or 8 meV in the second, and that gain is counted. One that runs out of steps may have up to 50 meV left. The size correction (after Kumagai and Oba) uses a static permittivity of 8.3.", "Only the nearest neighbours are listed, so longer bonds may be left out.", "The remaining notes are on the crystal's structure and ground state.", "r²SCAN puts Cu's and Ag's filled d levels too high, so such a compound's gap is typically 0.6 to 1.1 eV too narrow, and can close."], "caution": "Some of these results are doubtful; see the notes after them.", "structure": {"cell": {"a": 5.343, "c": 10.63}, "sites": [["Cu", "2a", 0, 0, 0], ["Zn", "4d", 0, 0.5, 0.25], ["Al", "2b", 0, 0, 0.5], ["S", "8i", 0.2463, 0.2463, 0.3786]], "relaxed_in": "r²SCAN", "starting_structure": "a calculated one, made by putting other elements into a structure from the Materials Project or the Crystallography Open Database and relaxing it with the learned potential PET-OMat"}, "values": {"host_band_gap_eV": 3.08, "stable_charges": [0, -1], "further_charges_may_be_stable": true, "transition_levels": [{"charges": "0/-1", "above_valence_band_eV": 0.42, "below_conduction_band_eV": 2.66}]}, "ground_state": {"method": "r²SCAN", "program": "our DFT code", "energy_above_hull_meV_per_atom": 1, "magnetic_order": "none"}, "notes_on_the_results": {"notes": ["VASP then ran HSE06 on three of the defect's structures and on the perfect cell, with the atoms held. Those are the states that were stable in r²SCAN or might become so, and the hybrid hasn't tested any other charge. The valence-band top is the perfect cell's highest level, moved by r²SCAN's step from its k-point to the true top, and the gap of 3.1 eV is HSE06's by our DFT code.", "As the Fermi level rises through the gap, the defect's charge goes from 0 to −1. (0/−1) lies 0.42 eV above the valence-band top and 2.66 eV below the conduction-band bottom. No positive state was found to be stable in the gap (but no starting structure put a second hole into the first one's distortion).", "Counting from the valence-band top, the study from r²SCAN's energies, in the same gap, has (0/−1) at 0.55 eV. That study's energy at a charge of 0 isn't plain r²SCAN's, whose self-interaction tends to spread a carrier. The trapped hole's energy is taken from its orbital, as calculated in the same structure without that carrier.", "At a charge of −1, it has 4 S at 2.32 Å, where Al had 4 S at 2.26 Å. At a charge of 0, with one unpaired electron and 61% of the atoms' spin on two Cu and two S, it has 4 S at 2.30 to 2.34 Å, where Al had 4 S at 2.26 Å.", "With self-interaction taken out, the study in r²SCAN traps a hole 0.55 eV from the valence-band top, at a charge of 0. Methods can differ by half an eV or more on such a carrier, even on one structure.", "HSE06 often makes so wide a gap too narrow, by a few tenths of an eV or, in the widest, by over 2 eV, so levels may lie further from one edge or both than is given, and one just inside the true gap may be missed."]}, "run_times": {"this_property": ["Our DFT code, r²SCAN single point (8 atoms, 75 k-points): 4 s on 4 vCPUs (AMD EPYC).", "Our DFT code, HSE06 single point (8 atoms, 75 k-points): 24 s on 16 vCPUs (AMD EPYC).", "Our DFT code, r²SCAN single point with band energies (8 atoms, 147 k-points, bands at 4 k-points): 7 s on 4 vCPUs (AMD EPYC).", "Our DFT code, r²SCAN DFPT Γ-point phonons, permittivity and Born charges with their ground state (8 atoms, 5×5×5 k-mesh, further k-points of its own for the field's response): 45 s on 4 vCPUs (AMD EPYC 9R45).", "pydefect, finite-size charge corrections, 11 runs: 2 to 3 s each on 4 vCPUs (AMD EPYC), summing to 30 s.", "Its runs, timed or not, include those on the perfect crystal, and the semilocal search for the defect's structures."]}}